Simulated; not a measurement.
{"formula": "Cs2MgZnSb2", "space_group": "Ibam", "property": "orbital make-up of the electronic states", "method": {"name": "r²SCAN+rVV10, with Löwdin's projections of the states", "program": "our DFT code", "known_error": "In our tests on 61 crystals, our DFT code and VASP agreed within 0.05 eV on a centre and 1 point on a share nine times in ten, but another choice of orbitals often changes a share by 10 to 60% of itself, and typically moves a centre by 0.1 eV, or by 0.3 for an early metal's d and 0.7 for a metal's p."}, "notes": ["Our DFT code projects the states on free atoms' orbitals, made orthogonal by Löwdin's method, and our own script averages over energy, so counts and shares are approximate.", "A shell's centre is the mean energy of the middle 80% of its filled states, over all its element's atoms, and its marks are the means around their 10% and 90% points. Its count includes its share of the bonds, so a formally empty shell has one too.", "In our tests against measurement (in arXiv:1505.05245 and arXiv:2007.11150), r²SCAN put the d states of Zn and Cd 1.6 to 3.2 eV too high.", "Energies are from the valence-band top, and states are counted down to −17 eV. A shell may have gaps between its marks, so its centre is a mean and needn't be a level. Weight in a distant band can pull a mark far out, and the centre too.", "The shares of the highest filled and the lowest empty state are means over any states that are degenerate with them. Those within 0.3 eV can differ, since a flatter band nearby can outweigh that state.", "The empty d shell of Cs isn't projected on, so the other atoms' shares take in part of that weight.", "These states are calculated without spin–orbit coupling, which would split Cs 5p and Sb 5p, and could mix or swap the make-up of the band edges.", "The remaining notes are on the crystal's structure and ground state.", "The ground state's two gaps alone don't show whether spin–orbit coupling has inverted the bands.", "With spin–orbit coupling a gap in r²SCAN+rVV10 is usually too narrow, unless the bands are inverted, so it needn't be nearer the real one than the gap without."], "caution": "Some of these results are doubtful; see the notes after them.", "structure": {"cell": {"a": 6.772, "b": 17.677, "c": 6.807}, "sites": [["Cs", "8j", 0.2504, 0.3224, 0], ["Mg", "4a", 0, 0, 0.25], ["Zn", "4b", 0.5, 0, 0.25], ["Sb", "8j", 0.237, 0.5873, 0]], "relaxed_in": "r²SCAN+rVV10", "starting_structure": "a calculated one from the Alexandria database"}, "values": {"filled_shells": {"Cs 5p": {"electrons_per_atom": 6.0, "centre_eV": -9.81, "lower_mark_eV": -10.3, "upper_mark_eV": -9.2}, "Zn 3d": {"electrons_per_atom": 10.0, "centre_eV": -7.0, "lower_mark_eV": -7.2, "upper_mark_eV": -6.9}, "Sb 5s": {"electrons_per_atom": 1.8, "centre_eV": -8.7, "lower_mark_eV": -10.2, "upper_mark_eV": -5.5}, "Sb 5p": {"electrons_per_atom": 4.8, "centre_eV": -1.73, "lower_mark_eV": -4.0, "upper_mark_eV": -0.5}}, "shares_within_0.3_eV_of_the_valence_band_top_percent": {"Sb 5p": 92, "Zn 3d": 1, "the rest": 6}, "shares_within_0.3_eV_of_the_conduction_band_bottom_percent": {"Sb 5p": 8, "the rest": 92}, "shares_of_the_highest_filled_state_percent": {"Sb 5p": 94, "Zn 3d": 1, "the rest": 5}, "shares_of_the_lowest_empty_state_percent": {"Sb 5p": 4, "the rest": 96}}, "ground_state": {"method": "r²SCAN+rVV10", "program": "our DFT code", "energy_above_hull_meV_per_atom": 28, "magnetic_order": "none"}, "notes_on_the_results": {"notes": ["The highest energy at which Cs 5p holds most of the states is −8.93 eV, with no empty range between that and the next filled states.", "The rest of the states lies in shells that aren't named, such as most elements' outer s, or in no orbital, as between the atoms. At the conduction-band bottom it is so large that the named shells are a poor description. Most metals' empty p shells aren't projected on, so their neighbours' counts and shares take in part of that weight.", "The remaining notes are on the crystal's structure and ground state.", "In r²SCAN+rVV10, a gap as narrow as this crystal's is often half the real one, or less."]}, "run_times": {"this_property": ["Our DFT code, r²SCAN+rVV10 single point with density of states (12 atoms, 5×5×5 k-mesh, 9×9×9 k-mesh for the density of states): 53 s on 16 vCPUs (Intel Xeon)."]}}